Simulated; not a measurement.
{"material": "amorphous SiO₂/largely crystalline HfO₂ with an oxide layer of Po", "family": "dipole layers between amorphous silica and largely crystalline hafnia", "design": {"dopant": "Po", "codopant": null, "share": 50}, "added_cations_1e14_per_cm2": {"Po": 7.26}, "method": "Learned potentials made this structure. NEP89 quenched the two films, and PET-MAD relaxed them, and then, with every mass set to 25 u, melted the middle of the stack at 5000 K, held it at 3200 K for 4.5 ps, cooled it to 1400 K in 9 ps and then to 100 K, and relaxed it. r²SCAN at 500 eV (PAW, Γ point, dipole correction) then relaxed it for up to 12 steps, towards 0.12 eV/Å. Atoms tagged 0 stayed where the potentials put them, and those tagged 2 moved as one body. The undoped stacks' and crystalline oxides' values were calculated beforehand in the DFT code, with the same PAW files. A threshold shift is the vacuum step of a blank, which is the same stack with a layer of HfO₂, less this stack's.", "check_against_measurements": "This method missed its check: for six elements, differences between mean shifts were 0.32 V off, where 0.25 was allowed and predicting no change gives 0.44. That supports a large change's direction, and not its size. The other quantities are unchecked. No measured shift was compared for Po.", "limits": "There is no silicon channel, gate metal or fixed charge, and the layer was put at the interface by hand. The potentials have no explicit long-range electrostatics. PET-MAD's energies favour large dipoles more than r²SCAN's do, so it probably exaggerates differences between layers. The slab's free faces can set its gap. The melt's height is fixed by an assumed volume for each oxide, which the added thickness mostly repeats.", "note": "This is one small glass. Its step scatters from glass to glass by 0.6 to 1.2 V, depending on the layer, so only the mean of many is a prediction. A state's shares are as the DFT code divides it among the atoms, and another division would give other shares.", "zero_of_the_shifts": "The blank only adds HfO₂ to HfO₂, which should shift nothing, yet its vacuum step lies 0.26 ± 0.05 V from that of the stack with no layer, for an unknown cause. So the zero of these shifts is unsure by about that much, and those from the blank were mostly more negative than the measured ones.", "threshold_shift_of_all_cells_V": {"mean": -0.785, "standard_error": 0.059, "cells": 126, "mean_from_the_stack_with_no_layer": -0.517}, "r2SCAN": {"vacuum_step_hafnia_less_silica_eV": -1.524, "slab_gap_eV": 1.24, "highest_filled_state_shares": {"O": 0.93, "Si": 0.07, "Hf": 0.0, "Po": 0.0}, "lowest_empty_state_shares": {"O": 0.43, "Si": 0.02, "Hf": 0.0, "Po": 0.54}, "threshold_shift_V": 0.47, "largest_force_left_eV_per_angstrom": 0.077, "dopants": {"Po": {"effective_coordination_number": 3.71, "oxygen_bond_angstrom": 2.082, "share_of_its_oxygens_on_Si": 0.19, "share_of_its_oxygens_on_Hf": 0.52}}, "Si_O_Si_bridges": 44, "oxygens_on_one_Si": 8, "O_O_bonds": 0}, "structure_from_the_learned_potentials": {"cell_angstrom": [10.5, 10.5, 30.0], "elements": "O Si O O O Si Si Si Si O O Si O O Si O O Si O O O Si O O O O O Si Si Si O O O O O Si O Si O Si O O O Si Si O O O Si Si O O Si O Si O O O O O O Si O O Si O O O O O O Si Hf O O Hf O Hf O Hf O O Hf O Hf O O O O O Hf Hf Hf O O Hf O O O Hf O Hf O Hf O O O O Hf Hf Hf Hf O Hf O O O Hf O O O O O Hf O Hf O O O O Hf O O O O Hf O O O O O Hf O O O O O O O O Po Po Po Po Po Po O O Po O O O O Po O O O O", "tags": "000101101000011110101101111000110100010111000001100111101000011001010111222211211122221111112221221122221111221112222112212122111112211121222211111111111111111111111111", "positions_angstrom": [[9.705, 2.914, 5.42], [5.353, 4.503, 6.83], [2.316, 9.972, 5.944], [6.027, 3.953, 10.803], [0.91, 6.389, 7.76], [5.717, 3.094, 17.041], [4.97, 0.296, 12.019], [0.956, 6.766, 6.161], [1.283, 7.362, 11.585], [6.154, 0.969, 8.026], [7.594, 1.298, 5.858], [10.492, 2.656, 8.57], [0.578, 3.699, 7.474], [7.918, 8.419, 10.423], [4.768, 2.902, 10.965], [1.682, 7.42, 10.033], [2.028, 10.308, 10.503], [9.18, 1.547, 6.196], [5.05, 10.329, 10.488], [6.654, 5.392, 6.451], [0.959, 3.494, 11.858], [2.048, 10.083, 12.107], [1.204, 1.643, 8.948], [0.801, 0.27, 12.872], [5.726, 2.988, 18.666], [5.33, 1.881, 12.128], [8.969, 4.554, 12.058], [7.882, 5.614, 7.456], [3.874, 9.891, 6.481], [2.011, 6.292, 8.946], [1.782, 5.901, 12.125], [5.948, 8.894, 8.696], [5.508, 2.968, 6.313], [4.958, 7.049, 13.956], [10.183, 0.298, 5.846], [0.75, 9.684, 6.41], [4.953, 0.424, 5.778], [6.955, 7.846, 9.191], [9.308, 1.839, 7.795], [2.095, 4.504, 11.315], [10.006, 10.118, 10.158], [3.534, 3.796, 11.559], [0.666, 5.363, 5.338], [6.073, 1.426, 6.46], [3.725, 6.947, 6.643], [9.153, 5.271, 6.612], [5.13, 4.514, 8.451], [2.036, 4.864, 9.721], [9.868, 3.324, 11.508], [10.303, 4.247, 6.153], [4.221, 5.457, 6.186], [9.836, 3.298, 9.891], [0.886, 0.068, 9.385], [8.848, 9.852, 12.425], [6.31, 4.879, 9.505], [3.804, 10.355, 8.045], [9.371, 1.929, 12.143], [2.442, 7.147, 5.707], [4.506, 8.368, 6.406], [0.769, 9.697, 8.043], [0.193, 8.203, 5.944], [9.254, 9.007, 11.099], [5.838, 9.757, 12.923], [7.91, 7.113, 8.107], [4.909, 0.551, 8.995], [2.138, 8.486, 12.356], [7.689, 4.542, 8.678], [4.411, 2.047, 9.64], [3.37, 6.848, 8.24], [3.436, 0.244, 12.635], [8.838, 3.818, 14.733], [9.697, 0.599, 13.012], [0.906, 6.633, 24.224], [0.897, 2.63, 22.656], [0.905, 5.156, 22.84], [4.404, 1.379, 24.236], [9.698, 3.881, 21.016], [2.678, 10.124, 19.132], [2.655, 5.482, 24.656], [0.725, 2.556, 20.616], [6.231, 6.496, 20.752], [9.195, 0.726, 17.546], [6.153, 4.042, 23.13], [6.156, 0.23, 24.662], [0.902, 1.376, 24.236], [7.902, 10.409, 22.842], [6.202, 8.969, 21.068], [2.591, 3.321, 21.074], [2.69, 9.181, 20.934], [7.992, 9.228, 19.08], [6.36, 5.114, 19.165], [4.487, 2.637, 20.394], [7.904, 6.632, 24.226], [4.4, 7.879, 22.648], [0.904, 10.411, 22.834], [9.638, 5.146, 19.137], [2.652, 2.672, 24.61], [7.899, 2.632, 22.65], [2.755, 7.571, 17.178], [8.966, 2.012, 16.052], [6.156, 7.922, 24.604], [7.903, 1.38, 24.234], [4.405, 10.407, 22.847], [2.654, 4.04, 23.134], [0.647, 3.575, 18.882], [5.118, 9.855, 16.05], [3.635, 1.313, 19.234], [3.444, 4.062, 18.798], [6.153, 9.294, 23.132], [9.653, 9.296, 23.12], [9.776, 10.335, 19.251], [2.809, 5.97, 18.464], [2.111, 4.783, 16.712], [4.404, 6.626, 24.231], [2.647, 7.925, 24.601], [9.646, 2.676, 24.612], [7.899, 7.882, 22.641], [0.886, 7.636, 20.493], [0.356, 2.798, 16.139], [9.655, 5.487, 24.654], [4.403, 5.156, 22.841], [9.327, 1.337, 20.487], [9.654, 7.927, 24.591], [4.654, 7.737, 20.51], [4.4, 2.628, 22.651], [2.652, 9.293, 23.126], [10.219, 7.782, 11.602], [7.495, 6.703, 12.592], [8.055, 3.801, 19.035], [2.444, 0.1, 17.076], [7.908, 7.74, 20.526], [9.655, 0.232, 24.652], [6.154, 5.48, 24.654], [9.724, 9.072, 20.979], [6.976, 2.326, 16.369], [7.685, 2.49, 20.554], [2.649, 0.23, 24.655], [2.808, 6.714, 20.398], [7.903, 5.159, 22.839], [0.906, 7.881, 22.638], [6.151, 2.673, 24.605], [9.652, 4.044, 23.135], [6.111, 1.36, 20.627], [1.11, 0.882, 19.562], [0.709, 6.978, 15.108], [6.829, 8.213, 16.967], [9.656, 6.566, 20.705], [5.901, 4.747, 16.997], [7.368, 6.132, 15.179], [9.7, 5.233, 17.063], [7.474, 4.784, 13.534], [3.581, 0.401, 15.389], [5.772, 7.725, 12.26], [1.23, 8.515, 16.276], [2.2, 2.882, 17.576], [5.655, 6.779, 16.011], [0.845, 8.97, 18.88], [4.318, 2.533, 16.398], [6.263, 9.926, 17.93], [4.8, 6.484, 18.709], [4.593, 9.158, 18.906], [2.486, 9.23, 14.83], [9.27, 0.816, 14.541], [0.287, 4.903, 15.472], [6.261, 6.453, 9.939], [6.107, 3.966, 20.96], [0.865, 6.3, 18.912], [7.922, 6.352, 18.91]]}, "structure_after_r2SCAN": {"cell_angstrom": [10.5, 10.5, 30.0], "elements": "O Si O O O Si Si Si Si O O Si O O Si O O Si O O O Si O O O O O Si Si Si O O O O O Si O Si O Si O O O Si Si O O O Si Si O O Si O Si O O O O O O Si O O Si O O O O O O Si Hf O O Hf O Hf O Hf O O Hf O Hf O O O O O Hf Hf Hf O O Hf O O O Hf O Hf O Hf O O O O Hf Hf Hf Hf O Hf O O O Hf O O O O O Hf O Hf O O O O Hf O O O O Hf O O O O O Hf O O O O O O O O Po Po Po Po Po Po O O Po O O O O Po O O O O", "tags": "000101101000011110101101111000110100010111000001100111101000011001010111222211211122221111112221221122221111221112222112212122111112211121222211111111111111111111111111", "positions_angstrom": [[9.705, 2.914, 5.42], [5.353, 4.503, 6.83], [2.316, 9.972, 5.944], [6.076, 3.939, 10.796], [0.91, 6.389, 7.76], [6.151, 3.249, 17.075], [5.031, 0.293, 11.998], [0.956, 6.766, 6.161], [1.331, 7.369, 11.604], [6.154, 0.969, 8.026], [7.594, 1.298, 5.858], [10.492, 2.656, 8.57], [0.578, 3.699, 7.474], [7.943, 8.418, 10.478], [4.825, 2.896, 10.977], [1.67, 7.412, 10.039], [2.064, 10.291, 10.481], [9.18, 1.547, 6.196], [5.091, 10.326, 10.476], [6.654, 5.392, 6.451], [1.059, 3.463, 11.842], [2.128, 10.082, 12.084], [1.204, 1.643, 8.948], [0.889, 0.252, 12.874], [6.198, 3.204, 18.697], [5.402, 1.876, 12.138], [9.134, 4.599, 12.109], [7.882, 5.614, 7.456], [3.874, 9.891, 6.481], [2.011, 6.292, 8.946], [1.835, 5.899, 12.134], [5.967, 8.874, 8.724], [5.508, 2.968, 6.313], [5.278, 7.015, 14.083], [10.183, 0.298, 5.846], [0.75, 9.684, 6.41], [4.953, 0.424, 5.778], [6.98, 7.841, 9.215], [9.308, 1.839, 7.795], [2.166, 4.509, 11.312], [10.037, 10.118, 10.185], [3.613, 3.824, 11.578], [0.666, 5.363, 5.338], [6.073, 1.426, 6.46], [3.725, 6.947, 6.643], [9.153, 5.271, 6.612], [5.13, 4.514, 8.451], [2.075, 4.867, 9.725], [9.962, 3.327, 11.528], [10.303, 4.247, 6.153], [4.221, 5.457, 6.186], [9.862, 3.295, 9.914], [0.904, 0.065, 9.383], [8.909, 9.882, 12.477], [6.317, 4.877, 9.504], [3.804, 10.355, 8.045], [9.449, 1.953, 12.198], [2.442, 7.147, 5.707], [4.506, 8.368, 6.406], [0.769, 9.697, 8.043], [0.193, 8.203, 5.944], [9.291, 9.022, 11.143], [5.886, 9.75, 12.922], [7.91, 7.113, 8.107], [4.909, 0.551, 8.995], [2.225, 8.484, 12.358], [7.689, 4.542, 8.678], [4.421, 2.042, 9.666], [3.37, 6.848, 8.24], [3.5, 0.272, 12.594], [9.241, 3.944, 14.795], [9.801, 0.614, 13.049], [1.454, 6.786, 24.287], [1.445, 2.783, 22.719], [1.454, 5.309, 22.904], [4.952, 1.532, 24.3], [10.248, 4.029, 21.071], [3.226, 10.258, 19.158], [3.203, 5.635, 24.72], [1.266, 2.697, 20.68], [6.764, 6.627, 20.81], [9.601, 0.846, 17.611], [6.701, 4.195, 23.193], [6.704, 0.383, 24.726], [1.45, 1.528, 24.299], [8.45, 10.562, 22.905], [6.737, 9.103, 21.112], [3.136, 3.436, 21.127], [3.219, 9.34, 20.97], [8.525, 9.372, 19.159], [6.898, 5.258, 19.228], [5.035, 2.767, 20.449], [8.452, 6.784, 24.29], [4.948, 8.032, 22.712], [1.452, 10.564, 22.898], [10.183, 5.285, 19.216], [3.2, 2.825, 24.674], [8.447, 2.785, 22.714], [3.314, 7.641, 17.173], [9.383, 2.124, 16.101], [6.704, 8.074, 24.667], [8.451, 1.533, 24.298], [4.953, 10.56, 22.911], [3.202, 4.193, 23.198], [1.188, 3.731, 18.95], [5.653, 9.912, 16.106], [4.184, 1.443, 19.28], [3.914, 4.168, 18.849], [6.701, 9.446, 23.195], [10.201, 9.449, 23.184], [10.321, 10.487, 19.3], [3.315, 6.066, 18.521], [2.592, 4.864, 16.749], [4.952, 6.779, 24.295], [3.195, 8.077, 24.665], [10.194, 2.829, 24.676], [8.447, 8.034, 22.705], [1.423, 7.798, 20.551], [0.792, 2.847, 16.216], [10.203, 5.64, 24.718], [4.951, 5.308, 22.904], [9.901, 1.479, 20.547], [10.202, 8.08, 24.655], [5.19, 7.874, 20.581], [4.948, 2.781, 22.714], [3.2, 9.446, 23.19], [10.273, 7.814, 11.67], [7.623, 6.704, 12.557], [8.588, 3.93, 19.094], [3.002, 0.227, 17.089], [8.45, 7.874, 20.605], [10.203, 0.385, 24.715], [6.702, 5.633, 24.718], [10.281, 9.229, 21.016], [7.396, 2.443, 16.421], [8.255, 2.638, 20.64], [3.197, 0.383, 24.718], [3.331, 6.857, 20.434], [8.451, 5.312, 22.902], [1.454, 8.034, 22.701], [6.699, 2.826, 24.669], [10.2, 4.197, 23.199], [6.686, 1.508, 20.621], [1.658, 1.083, 19.497], [1.225, 7.013, 15.123], [7.392, 8.301, 17.063], [10.211, 6.708, 20.782], [6.37, 4.904, 16.958], [7.85, 6.34, 15.173], [10.177, 5.348, 17.122], [7.79, 4.868, 13.669], [4.122, 0.419, 15.414], [5.903, 7.699, 12.323], [1.768, 8.527, 16.277], [2.703, 2.973, 17.646], [6.153, 6.934, 16.099], [1.394, 9.134, 18.912], [4.755, 2.646, 16.465], [6.842, 10.007, 17.996], [5.318, 6.588, 18.758], [5.142, 9.28, 18.948], [3.017, 9.278, 14.856], [9.49, 0.873, 14.603], [0.753, 4.953, 15.556], [6.288, 6.447, 9.971], [6.65, 4.102, 21.008], [1.377, 6.486, 18.929], [8.467, 6.489, 18.988]]}, "run_times": ["melt and quench of 2 cells with the learned potential PET-MAD, 64 runs (168 atoms): 2,073 to 5,626 s each on 4 vCPUs (AMD EPYC, Intel Xeon).", "r²SCAN relaxation, 128 runs (168 atoms): 518 to 2,267 s each on 16 vCPUs (AMD EPYC, Intel Xeon).", "HSE06 single point, 4 runs (168 atoms): 678 to 897 s each on 16 vCPUs (AMD EPYC)."]}